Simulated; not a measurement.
{"series": "Ions by the loss of iPr from Al(iPr)X2, in the gas", "what_changes": "the ligand X", "about": "These values are gathered from the members' own records, and the series may have further members that aren't given here. A pair of members is compared in the methods that have both. The methods disagree on it if two put it in opposite orders, each by more than any stated margin, and it's otherwise too close to tell if one is within that margin. Signs are counted likewise. A percentage is null where the mean size is within the margin. Agreement between methods doesn't show that they're right.", "quantities": [{"quantity": "the threshold at 0 K of dissociative attachment, with the electron on what is lost, in eV", "methods_and_checks": ["A threshold is the least energy that an electron has to bring for the parts at rest, with no barrier or resonance calculated, and a negative one means that the step gives out energy. Single points in PySCF, in a triple-zeta basis with diffuse functions (quadruple zeta for CCSD(T)), on ωB97X-D3(BJ) structures, with a shared spin–orbit shift and, unless the value is vertical, zero-point energy. A member may never have been made. Each ion has the lowest form that any start reached. Other isomers weren't searched for, and may lie lower. Thresholds of attachment aren't checked against measurements."], "members": [{"member": "e⁻ + AlH2(iPr) → AlH2 + iPr⁻ (X = H)", "ωB97M-V": 3.38, "PBE0-D3(BJ)": 3.23, "r²SCAN-D4": 3.1, "B2GP-PLYP-D3(BJ)": 3.31, "CCSD(T)": 3.28}, {"member": "e⁻ + AlMe2(iPr) → AlMe2 + iPr⁻ (X = Me)", "ωB97M-V": 3.44, "PBE0-D3(BJ)": 3.27, "r²SCAN-D4": 3.15, "B2GP-PLYP-D3(BJ)": 3.34, "CCSD(T)": 3.33}, {"member": "e⁻ + Al(iPr)Cl2 → AlCl2 + iPr⁻ (X = Cl)", "ωB97M-V": 3.49, "PBE0-D3(BJ)": 3.34, "r²SCAN-D4": 3.2, "B2GP-PLYP-D3(BJ)": 3.42, "CCSD(T)": 3.39}], "agreement": {"margin": 0.05, "all methods": {"on_each_member's_sign": {"agree": 3, "disagree": 0}, "on_each_pair's_order": {"agree": 1, "disagree": 0, "too_close_to_tell": 2}}, "PBE0-D3(BJ) against ωB97M-V": {"on_each_member's_sign": {"agree": 3, "disagree": 0}, "on_each_pair's_order": {"agree": 1, "disagree": 0, "too_close_to_tell": 2}, "mean_difference": -0.157, "mean_absolute_difference_as_percent_of_the_mean_size": 4.6, "mean_absolute_difference_in_changes_between_members_as_percent_of_their_mean_size": 18.2}, "r²SCAN-D4 against ωB97M-V": {"on_each_member's_sign": {"agree": 3, "disagree": 0}, "on_each_pair's_order": {"agree": 1, "disagree": 0, "too_close_to_tell": 2}, "mean_difference": -0.287, "mean_absolute_difference_as_percent_of_the_mean_size": 8.3, "mean_absolute_difference_in_changes_between_members_as_percent_of_their_mean_size": 9.1}, "B2GP-PLYP-D3(BJ) against ωB97M-V": {"on_each_member's_sign": {"agree": 3, "disagree": 0}, "on_each_pair's_order": {"agree": 1, "disagree": 0, "too_close_to_tell": 2}, "mean_difference": -0.08, "mean_absolute_difference_as_percent_of_the_mean_size": 2.3, "mean_absolute_difference_in_changes_between_members_as_percent_of_their_mean_size": 27.3}, "CCSD(T) against ωB97M-V": {"on_each_member's_sign": {"agree": 3, "disagree": 0}, "on_each_pair's_order": {"agree": 1, "disagree": 0, "too_close_to_tell": 2}, "mean_difference": -0.103, "mean_absolute_difference_as_percent_of_the_mean_size": 3.0, "mean_absolute_difference_in_changes_between_members_as_percent_of_their_mean_size": 9.1}}}, {"quantity": "the threshold at 0 K of dissociative ionisation, in eV", "methods_and_checks": ["A threshold is the least energy that an electron has to bring for the parts at rest, with no barrier or resonance calculated, and a negative one means that the step gives out energy. Single points in PySCF, in a triple-zeta basis with diffuse functions (quadruple zeta for CCSD(T)), on ωB97X-D3(BJ) structures, with a shared spin–orbit shift and, unless the value is vertical, zero-point energy. A member may never have been made. Each ion has the lowest form that any start reached. Other isomers weren't searched for, and may lie lower. The check that follows covers only the members that are marked as within it. On 16 measured thresholds of dissociative ionisation (of halomethanes, three hydrides and three carbonyls), ωB97M-V is off by a mean of 0.25 eV (2.1%), which passes the limit of 3% that was set beforehand, as do its trends."], "members": [{"member": "e⁻ + AlH2(iPr) → AlH2⁺ + iPr + 2 e⁻ (X = H)", "ωB97M-V": 10.05, "PBE0-D3(BJ)": 10.04, "r²SCAN-D4": 9.96, "B2GP-PLYP-D3(BJ)": 10.02, "CCSD(T)": 10.15}, {"member": "e⁻ + AlMe2(iPr) → AlMe2⁺ + iPr + 2 e⁻ (X = Me)", "ωB97M-V": 9.14, "PBE0-D3(BJ)": 9.06, "r²SCAN-D4": 8.99, "B2GP-PLYP-D3(BJ)": 9.1, "CCSD(T)": 9.28}, {"member": "e⁻ + Al(iPr)Cl2 → AlCl2⁺ + iPr + 2 e⁻ (X = Cl)", "ωB97M-V": 10.93, "PBE0-D3(BJ)": 10.88, "r²SCAN-D4": 10.74, "B2GP-PLYP-D3(BJ)": 10.88, "CCSD(T)": 10.99}], "agreement": {"margin": 0.05, "all methods": {"on_each_member's_sign": {"agree": 3, "disagree": 0}, "on_each_pair's_order": {"agree": 3, "disagree": 0}}, "PBE0-D3(BJ) against ωB97M-V": {"on_each_member's_sign": {"agree": 3, "disagree": 0}, "on_each_pair's_order": {"agree": 3, "disagree": 0}, "mean_difference": -0.0467, "mean_absolute_difference_as_percent_of_the_mean_size": 0.5, "mean_absolute_difference_in_changes_between_members_as_percent_of_their_mean_size": 3.9}, "r²SCAN-D4 against ωB97M-V": {"on_each_member's_sign": {"agree": 3, "disagree": 0}, "on_each_pair's_order": {"agree": 3, "disagree": 0}, "mean_difference": -0.143, "mean_absolute_difference_as_percent_of_the_mean_size": 1.4, "mean_absolute_difference_in_changes_between_members_as_percent_of_their_mean_size": 5.6}, "B2GP-PLYP-D3(BJ) against ωB97M-V": {"on_each_member's_sign": {"agree": 3, "disagree": 0}, "on_each_pair's_order": {"agree": 3, "disagree": 0}, "mean_difference": -0.04, "mean_absolute_difference_as_percent_of_the_mean_size": 0.4, "mean_absolute_difference_in_changes_between_members_as_percent_of_their_mean_size": 1.1}, "CCSD(T) against ωB97M-V": {"on_each_member's_sign": {"agree": 3, "disagree": 0}, "on_each_pair's_order": {"agree": 3, "disagree": 0}, "mean_difference": 0.1, "mean_absolute_difference_as_percent_of_the_mean_size": 1.0, "mean_absolute_difference_in_changes_between_members_as_percent_of_their_mean_size": 4.5}}}, {"quantity": "the threshold at 0 K of dissociative attachment, with the electron on what remains, in eV", "methods_and_checks": ["A threshold is the least energy that an electron has to bring for the parts at rest, with no barrier or resonance calculated, and a negative one means that the step gives out energy. Single points in PySCF, in a triple-zeta basis with diffuse functions (quadruple zeta for CCSD(T)), on ωB97X-D3(BJ) structures, with a shared spin–orbit shift and, unless the value is vertical, zero-point energy. A member may never have been made. Each ion has the lowest form that any start reached. Other isomers weren't searched for, and may lie lower. Thresholds of attachment aren't checked against measurements."], "members": [{"member": "e⁻ + AlH2(iPr) → AlH2⁻ + iPr (X = H)", "ωB97M-V": 1.97, "PBE0-D3(BJ)": 1.83, "r²SCAN-D4": 1.75, "B2GP-PLYP-D3(BJ)": 2.03, "CCSD(T)": 1.93}, {"member": "e⁻ + AlMe2(iPr) → AlMe2⁻ + iPr (X = Me)", "ωB97M-V": 2.22, "PBE0-D3(BJ)": 2.09, "r²SCAN-D4": 2.01, "B2GP-PLYP-D3(BJ)": 2.19, "CCSD(T)": 2.12}, {"member": "e⁻ + Al(iPr)Cl2 → AlCl2⁻ + iPr (X = Cl)", "ωB97M-V": 0.77, "PBE0-D3(BJ)": 0.71, "r²SCAN-D4": 0.69, "B2GP-PLYP-D3(BJ)": 0.82, "CCSD(T)": 0.82}], "agreement": {"margin": 0.05, "all methods": {"on_each_member's_sign": {"agree": 3, "disagree": 0}, "on_each_pair's_order": {"agree": 3, "disagree": 0}}, "PBE0-D3(BJ) against ωB97M-V": {"on_each_member's_sign": {"agree": 3, "disagree": 0}, "on_each_pair's_order": {"agree": 3, "disagree": 0}, "mean_difference": -0.11, "mean_absolute_difference_as_percent_of_the_mean_size": 6.7, "mean_absolute_difference_in_changes_between_members_as_percent_of_their_mean_size": 5.5}, "r²SCAN-D4 against ωB97M-V": {"on_each_member's_sign": {"agree": 3, "disagree": 0}, "on_each_pair's_order": {"agree": 3, "disagree": 0}, "mean_difference": -0.17, "mean_absolute_difference_as_percent_of_the_mean_size": 10.3, "mean_absolute_difference_in_changes_between_members_as_percent_of_their_mean_size": 9.7}, "B2GP-PLYP-D3(BJ) against ωB97M-V": {"on_each_member's_sign": {"agree": 3, "disagree": 0}, "on_each_pair's_order": {"agree": 3, "disagree": 0}, "mean_difference": 0.0267, "mean_absolute_difference_as_percent_of_the_mean_size": 2.8, "mean_absolute_difference_in_changes_between_members_as_percent_of_their_mean_size": 6.2}, "CCSD(T) against ωB97M-V": {"on_each_member's_sign": {"agree": 3, "disagree": 0}, "on_each_pair's_order": {"agree": 3, "disagree": 0}, "mean_difference": -0.03, "mean_absolute_difference_as_percent_of_the_mean_size": 3.8, "mean_absolute_difference_in_changes_between_members_as_percent_of_their_mean_size": 10.3}}}]}